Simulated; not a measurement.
{"formula": "PbWO4", "space_group": "I4_1/a", "property": "relaxed structure and ground state", "method": {"name": "HSEsol", "program": "dft", "in_general": "The crystal is relaxed with density functional theory in a plane-wave PAW code, using HSEsol, a hybrid of PBEsol with a quarter of exact exchange at short range, with spin. DFT starts from a learned potential's guess (PET-MAD or PET-OMat) where that lies near the starting structure, and from the starting structure too where the guess goes far. A few collinear magnetic orders are tried wherever a moment survives, and the relaxation keeps the starting symmetry unless such an order lowers it. All this is at 0 K, for perfectly ordered crystals, without zero-point energy, spin–orbit coupling, a Hubbard U or long-range dispersion forces. Here r²SCAN relaxes each crystal first and searches its magnetic orders. HSEsol then relaxes it again on a coarser k-mesh, and its energy is corrected to the usual mesh by the change that r²SCAN shows between the two. In HSE06, where we tested it, that leaves an error of about 2 meV per atom in an insulator, and up to 20 in a metal. Where both functionals give a crystal no moments and a gap of over 0.15 eV, and r²SCAN shows that the coarser mesh displaces its structure, that is corrected in the same way.", "caveats": ["Spin–orbit coupling, which is left out, may narrow this gap. In our tests on 186 insulators with lead, pooled over methods from PBE and r²SCAN to hybrids and G₀W₀, it took 0.3 eV off the gap in the median, and up to 1.4.", "HSEsol keeps HSE06's screening length, which HSE06's authors chose partly by its agreement with 13 solids' measured band gaps, and this crystal may have been among them."]}, "values": {"volume_Å3_per_atom": 14.65, "density_g_per_cm3": 8.59, "formation_energy_eV_per_atom": -1.905, "band_gap_eV": 4.34, "least_direct_gap_eV": 4.48, "magnetic_order": "none"}, "structure": {"origin_choice": 2, "cell": {"a": 5.441, "c": 11.881}, "sites": [["Pb", "4a", 0, 0.25, 0.125], ["W", "4b", 0, 0.25, 0.625], ["O", "16f", 0.143, 0.0192, 0.7077]], "relaxed_in": "HSEsol", "starting_structure": "a measured one from the Crystallography Open Database", "before_relaxation": {"space_group": "I4_1/a", "origin_choice": 2, "cell": {"a": 5.432, "c": 12.048}, "sites": [["Pb", "4a", 0, 0.25, 0.125], ["W", "4b", 0, 0.25, 0.625], ["O", "16f", 0.1416, 0.0158, 0.7092]]}}, "measured": ["Measured at 290 K: a = 5.432 Å and c = 12.048 Å (Chipaux et al., Journal of Alloys and Compounds, 2001; COD 9009813). The relaxed volume is 1.1% smaller. In the measured cell, the relaxed fractional coordinates put every atom within 0.03 Å of its measured place."], "notes_on_the_results": {"notes": ["Relaxed PbWO₄: space group I4_1/a, 12 atoms in the primitive cell, 14.65 Å³ per atom, 8.59 g/cm³", "Neighbours: Pb has 8 O (4 at 2.59 and 4 at 2.62 Å) [PbO₈ triangular dodecahedron]. W has 4 O at 1.77 Å [WO₄ tetrahedron]. O has 1 W at 1.77 Å and 2 Pb at 2.59 and 2.62 Å. The shortest Pb–W distance is 3.85 Å.", "Formation energy: −1.905 eV per atom, from fcc Pb (space group Fm-3m), bcc W (space group Im-3m) and O₂ molecules.", "Magnetism: no moments.", "r²SCAN had relaxed the crystal to 15.06 Å³ per atom.", "Band gap (HSEsol): 4.34 eV, indirect, from a point near k = (0.34, 0.4, 0) to a point near k = (0.48, 0.02, 0). The least direct gap is 4.48 eV, at a point near k = (0.47, 0, 0). Spin–orbit coupling, which is left out, may narrow this gap. In our tests on 186 insulators with lead, pooled over methods from PBE and r²SCAN to hybrids and G₀W₀, it took 0.3 eV off the gap in the median, and up to 1.4. On this structure r²SCAN's gap is 3.64 eV, and its least direct gap is 3.78 eV. Here k is in the reciprocal axes of the conventional cell."]}, "run_times": {"this_calculation": ["r²SCAN single point, 3 runs (12 atoms): from 3 s (16 k-points) to 41 s (75 k-points, spin-polarised) on 4 vCPUs (Intel Xeon), summing to 51 s.", "r²SCAN relaxation (12 atoms, 75 k-points, 6 steps): 65 s on 4 vCPUs (Intel Xeon).", "r²SCAN relaxation (12 atoms, 200 k-points, 2 steps): 13 s on 16 vCPUs (Intel Xeon).", "HSEsol relaxation (12 atoms, 16 k-points, 6 steps): 2.9 min on 16 vCPUs (Intel Xeon).", "r²SCAN single point with band energies, 3 runs (12 atoms, 75 k-points): from 4 s (bands at 15 k-points) to 19 s (bands at 51 k-points) on 4 vCPUs (Intel Xeon), summing to 31 s.", "HSEsol single point with band energies (12 atoms, 32 k-points, bands at 3 k-points): 22 s on 16 vCPUs (Intel Xeon).", "Together these used 65 vCPU-minutes."]}}